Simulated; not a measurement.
{"formula": "AgVO2F2", "space_group": "P2_1/m", "property": "spin–orbit splittings at the band edges", "method": {"name": "r²SCAN with spin–orbit coupling", "program": "dft", "known_error": "In our tests on 11 semiconductors with no atom heavier than tellurium, r²SCAN's split-off energies were typically 5% under the measured ones (in Carrier and Wei, arXiv:cond-mat/0403409), while its gaps are usually too narrow, and its spin splittings have had only one test against measurement (Sakano et al., arXiv:1205.3005)."}, "notes": ["The bands, and so the gap, were made self-consistent with spin–orbit coupling, with no atom moved.", "The crystal has an inversion, which with time reversal keeps every level twofold, so no band's spins are split.", "Coordinates of k are in the reciprocal axes of the conventional cell.", "The remaining notes are on the crystal's structure and ground state.", "r²SCAN puts Cu's and Ag's filled d levels too high, so such a compound's gap is typically 0.8 to 1.5 eV too narrow, and can close."], "values": {"r²SCAN_gap_without_the_coupling_eV": 1.31, "r²SCAN_gap_with_the_coupling_eV": 1.26, "valence_top_at": "near k = (0, 0.28, 0.5)", "conduction_bottom_at": "zone-boundary point k = (0.5, 0, 0)", "valence_spin_splitting_meV": 0, "valence_spin_splitting_coefficient_α_eV_Å": 0, "conduction_spin_splitting_meV": 0, "conduction_spin_splitting_coefficient_α_eV_Å": 0}, "structure": {"cell": {"a": 6.589, "b": 3.515, "c": 7.101, "beta": 107.29}, "sites": [["Ag", "2e", 0.1159, 0.25, 0.2529], ["V", "2e", 0.3678, 0.25, 0.7978], ["O", "2e", 0.2068, 0.25, 0.5789], ["O", "2e", 0.5908, 0.25, 0.1302], ["F", "2e", 0.1432, 0.25, 0.9201], ["F", "2e", 0.6196, 0.25, 0.7355]], "relaxed_in": "r²SCAN", "starting_structure": "a calculated one from the Open Quantum Materials Database"}, "ground_state": {"method": "r²SCAN", "program": "dft", "energy_above_hull_meV_per_atom": 9, "magnetic_order": "none"}, "notes_on_the_results": {"notes": ["Without the coupling, neither edge is a threefold level that lies clear of the other bands, so no split-off energy is given."]}, "run_times": {"this_property": ["r²SCAN+SOC single point with band energies (12 atoms, 60 k-points, with a search for the band edges over many further k-points): 11 s on 16 vCPUs (AMD EPYC)."]}}